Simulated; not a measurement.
{"formula": "ZnTe", "space_group": "F-43m", "property": "surface energy and band edges", "of": {"face": "(2 1 1)", "terminations": ["half a plane of ZnTe, with ZnTe at 1.24 Å beneath it as cut", "half a plane of ZnTe, with ZnTe at 1.24 Å beneath it as cut"]}, "method": {"name": "r²SCAN+rVV10 on a slab", "program": "dft"}, "notes": ["The cut leaves half of one plane on each side, and a face that ends in a whole plane can have very different values. The measurements needn't be of this ending.", "The cut breaks 8.8 Zn–Te (2.63 Å) bonds per nm², for the two new faces together.", "The slab's two sides end in the same planes, but their atoms may lie differently, so its energy and stress are their means, and any pair of numbers has one for each.", "The slab is bare and stoichiometric. A learned potential (PET-OMat) chose its cut.", "The values leave out spin–orbit coupling.", "The remaining notes are on the crystal's structure and ground state.", "The gap in r²SCAN+rVV10 is typically 20 to 30% too narrow, by our tests.", "With spin–orbit coupling a gap in r²SCAN+rVV10 is usually too narrow, so it needn't be nearer the real one than the gap without."], "caution": "Some of these results are doubtful; see the notes after them.", "values": {"mean_surface_energy_J_per_m2": null, "ionisation_energy_eV": null, "electron_affinity_eV": null}, "structure": {"cell": {"a": 6.082}, "sites": [["Zn", "4a", 0, 0, 0], ["Te", "4c", 0.25, 0.25, 0.25]], "relaxed_in": "r²SCAN+rVV10", "starting_structure": "a calculated one from the Materials Project", "slab": {"atoms": 72, "thickness_A": 22.3, "surface_cell": {"a": 8.6, "b": 10.53, "gamma": 90.0}}}, "measured": ["The measured electron affinity is 3.53 eV, at room temperature (quoted by Devi et al., Beilstein Journal of Nanotechnology, 2025).", "A measured value depends on the face, and on how clean and flat the surface was."], "ground_state": {"method": "r²SCAN+rVV10", "program": "dft", "energy_above_hull_meV_per_atom": 0, "magnetic_order": "none"}, "notes_on_the_results": {"notes": ["As cut, the slab has an electric field inside, from a polar cut or from charge that passes between its sides, and it wasn't relaxed. Another termination of this face needn't have one. Such a field tilts a slab's levels, and makes its energy depend on its thickness. So its figures are unreliable, and none is given as a value.", "The remaining notes are on the crystal's structure and ground state.", "The crystal's relaxation began in space group P3_1 with 6 atoms in the primitive cell, and ended within 0.03 Å of the higher symmetry of space group F-43m."], "on_the_method": {"known_error": "None applies, since it gives no value."}}, "run_times": {"this_property": ["The learned potential PET-OMat, first guess at the structure, which DFT may not use (2 atoms): 10 s on 4 vCPUs (AMD EPYC).", "The learned potential PET-OMat, screening and relaxations of candidate slabs, 4 runs (at most 128 atoms): from 25 s (1 face) to 33 s (7 faces) on 16 vCPUs, summing to 1.9 min.", "r²SCAN+rVV10 relaxation in a fixed cell, 4 runs (cell with vacuum): from 9 s (20 atoms, 9 k-points, 4 steps) to 16 s (20 atoms, 12 k-points, 4 steps) on 16 vCPUs (AMD EPYC), summing to 51 s.", "r²SCAN+rVV10 single point, 10 runs: from 5 s (4 atoms, 128 k-points) to 45 s (20 atoms, 20 k-points, cell with vacuum) on 4 vCPUs, summing to 2.7 min.", "r²SCAN+rVV10 single point, 10 runs: from 17 s (2 atoms, 3,666 k-points) to 5.2 min (72 atoms, 42 k-points, cell with vacuum) on 16 vCPUs (AMD EPYC), summing to 12 min.", "r²SCAN+rVV10 single point with band energies, 2 runs (cell with vacuum): 27 s (20 atoms, 20 k-points, bands at 26 k-points) and 31 s (28 atoms, 16 k-points, bands at 16 k-points) on 16 vCPUs (AMD EPYC).", "r²SCAN+rVV10 single point with band energies, 2 runs (2 atoms, bands at 1 k-point): 4 s (6×6×6 k-mesh) and 4 s (5×5×5 k-mesh) on 4 vCPUs (AMD EPYC).", "HSE06 single point with band energies (2 atoms, 6×6×6 k-mesh, bands at 3 k-points): 9 s on 16 vCPUs (AMD EPYC).", "HSE06 single point, 2 runs (cell with vacuum): 84 s (14 atoms, 6 k-points) and 3.1 min (20 atoms, 4 k-points) on 16 vCPUs (AMD EPYC).", "Together these used 5.7 vCPU-hours.", "These runs were for 5 cuts of its faces together."]}}